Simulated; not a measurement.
{"pair": "Fe–Ge", "atomic_numbers": [26, 32], "series": ["Short-range repulsion between Fe and another atom", "Short-range repulsion between Ge and another atom"], "about": "The energy of two neutral atoms as they're pushed together, over that of the separate atoms in the same method. It sets how an ion scatters and slows in plasma etching, sputtering and implantation. Each value is that of the lowest electronic state found with the nuclei at rest. A real collision can be too fast to stay in that state, and can eject electrons, and in a solid the neighbours change the last few eV.", "method": "All-electron calculations in PySCF, spin-unrestricted, with scalar relativity (spin-free X2C), Gaussian nuclei, density fitting and no spin–orbit coupling. The basis is Dyall's uncontracted all-electron triple-zeta one, to which we added even-tempered diffuse functions, and d and f functions in its gaps. It has no counterpoise correction. Of the functionals, r²SCAN is the main one, and only ωB97M-V has a term for dispersion.", "search": "At each distance r²SCAN searched the spins and the numbers of filled σ, π, δ and φ orbitals, in the like double-zeta basis, with real orbitals and the symmetry C2v. It moved one electron at a time, tried the neighbouring distances' configurations and orbitals, and tried opposite spins on the two atoms. The other methods ranked up to twelve of its configurations within 2 eV of its lowest, in that basis. Its own lowest few and each of theirs were then run in the triple-zeta basis, where each method gives its lowest. They all start from r²SCAN's orbitals, so they can miss a state that it puts higher or lacks, as where Hartree–Fock would part the two spins further, or slide into another of the same symmetry. No solution's stability was tested, so one may be a saddle point, and too high. For each free atom, up to eight within 2 eV were run in every method. A d-block atom was also run from every high-spin filling of its s and d orbitals, and of their hybrids. Under about 100 eV, Hartree–Fock then made a like search of its own for the pair, and gives the lower of its two results. MP2 and CCSD(T) weren't run on that search's states.", "correlated_methods": "CCSD(T) is unrestricted MP2 in the triple-zeta basis, plus the difference between CCSD(T) and MP2 in the double-zeta one, without its highest empty orbitals. For the pair it's the lowest over the configurations that are lowest in r²SCAN, ωB97M-V or MP2. A run with an amplitude over 0.6 has broken down, and isn't counted, for the pair or for an atom. CCSD(T) also needs the same Hartree–Fock determinant in both bases. So under 100 eV it isn't given where a jump in the difference between their MP2 correlation energies suggests otherwise, as at about 0.2% of points. MP2 and CCSD(T) correlate the outer 22 of the 58 electrons, and are given only at distances where a gap still lies between those and the rest. In MP2 tests of four heavy pairs that freeze shallow shells, that raised the repulsion by up to 4% at 20 to 110 eV, and by up to 16% at a few eV.", "formulas": "ZBL, Kr–C and Molière aren't calculations of this pair. They're the general screened Coulomb formulas that simulators of sputtering and implantation use, with the last two on Firsov's screening length, as in SDTrimSP's manual (Mutzke et al., report IPP 2019-02).", "numerical_checks": "A sample of 89 pairs was searched again, about twice as widely. Atoms with open d shells are the hardest to search, and there is one such atom in 39 of those pairs, and two in 14. Of the sample's 1845 distances, the second search was over 0.05 eV lower at 5 (at worst by 0.08 eV, for Mg–La at 2.2 Å, or 4% of its energy of 2.11 eV), and the first at 4 (at worst by 0.12 eV, for Br–Zr at 2 Å, or 7.1% of its energy of -1.67 eV). At 24 test geometries of 12 pairs, a much finer grid, exact integrals on the same density, and dropping fewer nearly dependent functions each moved r²SCAN's repulsion by at most 0.004 eV, and at most 0.7%.", "lab_check": "This sort of pair hasn't been checked against measurements, which we have only for pairs of noble gases. Pairs of noble gases missed our check against 26 curves of 14 pairs, which were fitted to the scattering of fast beams between 1954 and 1974, and mostly come from one review (Leonas, Sov. Phys. Usp. 15, 266 (1973)). At the middles of those curves, from 0.4 to 78 eV, r²SCAN's closest approach is off by a mean 5.4% (the mark was 5%, the signed mean is +3.7% and the worst 13%), CCSD(T)'s by 5.4% and the ZBL formula's by 9.7%. In its changes between pairs, of a mean 0.61 Å, r²SCAN is off by 21% (the mark was a third), with the right sign in 219 of the 222 over 0.1 Å.", "doubts": ["Some of these results are doubtful; see the notes after them."], "free_atoms_in_r²SCAN": {"Fe": {"spin": 4, "highest_filled_level_eV": -4.53}, "Ge": {"spin": 2, "highest_filled_level_eV": -4.69}}, "energies_eV": [{"distance_Å": 0.25, "r²SCAN": 8743.1, "LDA": 8723.1, "PBE0": 8739.1, "ωB97M-V": 8743.6, "Hartree–Fock": 8752.1, "MP2": 8749.5, "CCSD(T)": 8749.8, "ZBL": 8903.2, "Kr–C": 8887.2, "Molière": 8852.2}, {"distance_Å": 0.3, "r²SCAN": 5687.5, "LDA": 5670.9, "PBE0": 5684.0, "ωB97M-V": 5688.1, "Hartree–Fock": 5693.7, "MP2": 5693.1, "CCSD(T)": 5692.9, "ZBL": 5790.1, "Kr–C": 5831.4, "Molière": 6001.1}, {"distance_Å": 0.35, "r²SCAN": 3910.5, "LDA": 3896.8, "PBE0": 3908.8, "ωB97M-V": 3911.7, "Hartree–Fock": 3920.3, "MP2": 3916.3, "CCSD(T)": 3916.7, "ZBL": 3929.2, "Kr–C": 3983.6, "Molière": 4258.4}, {"distance_Å": 0.4, "r²SCAN": 2643.8, "LDA": 2633.4, "PBE0": 2641.8, "ωB97M-V": 2644.5, "Hartree–Fock": 2647.3, "ZBL": 2756.5, "Kr–C": 2806.0, "Molière": 3121.1}, {"distance_Å": 0.45, "r²SCAN": 1823.3, "LDA": 1815.2, "PBE0": 1821.9, "ωB97M-V": 1824.2, "Hartree–Fock": 1825.5, "ZBL": 1986.3, "Kr–C": 2025.6, "Molière": 2341.8}, {"distance_Å": 0.5, "r²SCAN": 1295.5, "LDA": 1289.0, "PBE0": 1294.7, "ωB97M-V": 1296.5, "Hartree–Fock": 1297.6, "ZBL": 1463.0, "Kr–C": 1492.2, "Molière": 1787.8}, {"distance_Å": 0.6, "r²SCAN": 712.6, "LDA": 707.8, "PBE0": 712.5, "ωB97M-V": 713.8, "Hartree–Fock": 716.1, "ZBL": 835.7, "Kr–C": 850.7, "Molière": 1081.0}, {"distance_Å": 0.7, "r²SCAN": 425.6, "LDA": 421.1, "PBE0": 426.1, "ωB97M-V": 427.1, "Hartree–Fock": 432.1, "MP2": 428.4, "CCSD(T)": 428.9, "ZBL": 503.0, "Kr–C": 510.5, "Molière": 675.9}, {"distance_Å": 0.8, "r²SCAN": 258.9, "LDA": 254.9, "PBE0": 259.8, "ωB97M-V": 260.7, "Hartree–Fock": 267.1, "MP2": 261.2, "CCSD(T)": 262.6, "ZBL": 314.7, "Kr–C": 318.5, "Molière": 432.3}, {"distance_Å": 0.9, "r²SCAN": 157.6, "LDA": 154.0, "PBE0": 158.5, "ωB97M-V": 159.2, "Hartree–Fock": 165.8, "MP2": 158.7, "CCSD(T)": 160.4, "ZBL": 202.8, "Kr–C": 204.7, "Molière": 281.1}, {"distance_Å": 1.0, "r²SCAN": 96.44, "LDA": 92.9, "PBE0": 97.46, "ωB97M-V": 97.91, "Hartree–Fock": 104.3, "MP2": 96.82, "ZBL": 134.0, "Kr–C": 134.5, "Molière": 185.2}, {"distance_Å": 1.1, "r²SCAN": 59.09, "LDA": 55.63, "PBE0": 60.18, "ωB97M-V": 60.62, "Hartree–Fock": 66.54, "MP2": 58.17, "CCSD(T)": 60.6, "ZBL": 90.35, "Kr–C": 90.0, "Molière": 123.2}, {"distance_Å": 1.2, "r²SCAN": 36.49, "LDA": 33.34, "PBE0": 37.58, "ωB97M-V": 37.93, "Hartree–Fock": 42.41, "MP2": 35.37, "CCSD(T)": 37.87, "ZBL": 62.05, "Kr–C": 61.03, "Molière": 82.66}, {"distance_Å": 1.3, "r²SCAN": 21.91, "LDA": 19.48, "PBE0": 22.97, "ωB97M-V": 23.27, "Hartree–Fock": 27.64, "MP2": 20.98, "CCSD(T)": 23.17, "ZBL": 43.32, "Kr–C": 41.83, "Molière": 55.85}, {"distance_Å": 1.4, "r²SCAN": 12.83, "LDA": 10.54, "PBE0": 13.84, "ωB97M-V": 14.13, "Hartree–Fock": 18.4, "MP2": 11.78, "CCSD(T)": 14.01, "ZBL": 30.7, "Kr–C": 28.92, "Molière": 37.96}, {"distance_Å": 1.5, "r²SCAN": 7.073, "LDA": 4.883, "PBE0": 8.085, "ωB97M-V": 8.392, "Hartree–Fock": 12.47, "MP2": 8.934, "CCSD(T)": 8.395, "ZBL": 22.06, "Kr–C": 20.13, "Molière": 25.93}, {"distance_Å": 1.6, "r²SCAN": 3.394, "LDA": 1.307, "PBE0": 4.429, "ωB97M-V": 4.778, "Hartree–Fock": 8.267, "MP2": 5.064, "CCSD(T)": 4.628, "ZBL": 16.06, "Kr–C": 14.09, "Molière": 17.8}, {"distance_Å": 1.8, "r²SCAN": -0.595, "LDA": -2.408, "PBE0": 0.114, "ωB97M-V": 0.47, "Hartree–Fock": 3.171, "MP2": 1.077, "CCSD(T)": 0.393, "ZBL": 8.8, "Kr–C": 7.003, "Molière": 8.476}, {"distance_Å": 2.0, "r²SCAN": -2.147, "LDA": -3.617, "PBE0": -1.489, "ωB97M-V": -1.071, "Hartree–Fock": 0.787, "MP2": -0.403, "CCSD(T)": -1.149, "ZBL": 5.015, "Kr–C": 3.53, "Molière": 4.087}], "closest_approach": {"about": "The turning point of a head-on collision with that energy in the centre-of-mass frame, by interpolating each method's energies.", "values": [{"energy_eV": 1, "distance_Å": {"r²SCAN": 1.697, "LDA": 1.611, "PBE0": 1.74, "ωB97M-V": 1.761, "Hartree–Fock": 1.97, "MP2": 1.806, "CCSD(T)": 1.756, "ZBL": 2.638, "Kr–C": 2.376, "Molière": 2.394}, "formulas'_errors_in_%_of_r²SCAN's_distance": {"ZBL": 55.5, "Kr–C": 40.0, "Molière": 41.0}, "of_the_methods_but_Hartree–Fock": {"spread_in_%_of_r²SCAN's_distance": 11.5, "against_ZBL": "all stop the atoms closer together"}}, {"energy_eV": 3, "distance_Å": {"r²SCAN": 1.614, "LDA": 1.547, "PBE0": 1.649, "ωB97M-V": 1.662, "Hartree–Fock": 1.81, "MP2": 1.681, "CCSD(T)": 1.657, "ZBL": 2.194, "Kr–C": 2.048, "Molière": 2.086}, "formulas'_errors_in_%_of_r²SCAN's_distance": {"ZBL": 35.9, "Kr–C": 26.9, "Molière": 29.2}, "of_the_methods_but_Hartree–Fock": {"spread_in_%_of_r²SCAN's_distance": 8.3, "against_ZBL": "all stop the atoms closer together"}}, {"energy_eV": 10, "distance_Å": {"r²SCAN": 1.444, "LDA": 1.408, "PBE0": 1.461, "ωB97M-V": 1.467, "Hartree–Fock": 1.555, "MP2": 1.461, "CCSD(T)": 1.467, "ZBL": 1.756, "Kr–C": 1.698, "Molière": 1.755}, "formulas'_errors_in_%_of_r²SCAN's_distance": {"ZBL": 21.7, "Kr–C": 17.6, "Molière": 21.6}, "of_the_methods_but_Hartree–Fock": {"spread_in_%_of_r²SCAN's_distance": 4.1, "against_ZBL": "all stop the atoms closer together"}}, {"energy_eV": 30, "distance_Å": {"r²SCAN": 1.239, "LDA": 1.22, "PBE0": 1.246, "ωB97M-V": 1.248, "Hartree–Fock": 1.28, "MP2": 1.232, "CCSD(T)": 1.248, "ZBL": 1.407, "Kr–C": 1.39, "Molière": 1.462}, "formulas'_errors_in_%_of_r²SCAN's_distance": {"ZBL": 13.5, "Kr–C": 12.2, "Molière": 18.0}, "of_the_methods_but_Hartree–Fock": {"spread_in_%_of_r²SCAN's_distance": 2.3, "against_ZBL": "all stop the atoms closer together"}}, {"energy_eV": 100, "distance_Å": {"r²SCAN": 0.993, "LDA": 0.985, "PBE0": 0.995, "ωB97M-V": 0.996, "Hartree–Fock": 1.009, "MP2": 0.994, "CCSD(T)": 0.996, "ZBL": 1.074, "Kr–C": 1.073, "Molière": 1.152}, "formulas'_errors_in_%_of_r²SCAN's_distance": {"ZBL": 8.2, "Kr–C": 8.1, "Molière": 16.1}, "of_the_methods_but_Hartree–Fock": {"spread_in_%_of_r²SCAN's_distance": 1.0, "against_ZBL": "all stop the atoms closer together"}}, {"energy_eV": 300, "distance_Å": {"r²SCAN": 0.77, "LDA": 0.767, "PBE0": 0.771, "ωB97M-V": 0.771, "Hartree–Fock": 0.776, "MP2": 0.772, "CCSD(T)": 0.773, "ZBL": 0.811, "Kr–C": 0.813, "Molière": 0.885}, "formulas'_errors_in_%_of_r²SCAN's_distance": {"ZBL": 5.2, "Kr–C": 5.6, "Molière": 14.9}, "of_the_methods_but_Hartree–Fock": {"spread_in_%_of_r²SCAN's_distance": 0.7, "against_ZBL": "all stop the atoms closer together"}}, {"energy_eV": 1000, "distance_Å": {"r²SCAN": 0.541, "LDA": 0.54, "PBE0": 0.541, "ωB97M-V": 0.541, "Hartree–Fock": 0.542, "ZBL": 0.567, "Kr–C": 0.57, "Molière": 0.616}, "formulas'_errors_in_%_of_r²SCAN's_distance": {"ZBL": 4.7, "Kr–C": 5.3, "Molière": 13.8}, "of_the_methods_but_Hartree–Fock": {"spread_in_%_of_r²SCAN's_distance": 0.2, "against_ZBL": "all stop the atoms closer together"}}, {"energy_eV": 3000, "distance_Å": {"r²SCAN": 0.3837, "LDA": 0.3832, "PBE0": 0.3836, "ωB97M-V": 0.3837, "Hartree–Fock": 0.3839, "ZBL": 0.3877, "Kr–C": 0.3902, "Molière": 0.4067}, "formulas'_errors_in_%_of_r²SCAN's_distance": {"ZBL": 1.0, "Kr–C": 1.7, "Molière": 6.0}, "of_the_methods_but_Hartree–Fock": {"spread_in_%_of_r²SCAN's_distance": 0.1, "against_ZBL": "all stop the atoms closer together"}}]}, "momentum_transfer_cross_section": {"about": "The classical scattering integral of 1 − cos θ over the impact area, at that energy in the centre-of-mass frame, by our own quadrature. A calculated curve counts only where it's positive, so the pair's attraction is left out. The nuclear stopping is the energy that the moving atom loses to one at rest, integrated over the impact area, and so is that area times half its loss in a head-on collision. It's for the elements' mean masses, and leaves out electronic stopping.", "values": [{"energy_eV": 100, "area_Å²": {"r²SCAN": 3.59, "LDA": 3.52, "PBE0": 3.6, "ωB97M-V": 3.61, "MP2": 3.55, "CCSD(T)": 3.61, "ZBL": 4.27, "Kr–C": 4.26, "Molière": 4.84}, "formulas'_errors_in_%_of_r²SCAN's_area": {"ZBL": 19.2, "Kr–C": 18.7, "Molière": 34.8}, "nuclear_stopping": {"Fe on Ge": {"energy_in_the_laboratory_eV": 177, "eV_Å²": {"r²SCAN": 312.0, "ZBL": 372.0}}, "Ge on Fe": {"energy_in_the_laboratory_eV": 230, "eV_Å²": {"r²SCAN": 405.0, "ZBL": 483.0}}}}, {"energy_eV": 300, "area_Å²": {"r²SCAN": 2.24, "LDA": 2.23, "PBE0": 2.25, "ωB97M-V": 2.25, "MP2": 2.25, "CCSD(T)": 2.26, "ZBL": 2.51, "Kr–C": 2.53, "Molière": 2.97}, "formulas'_errors_in_%_of_r²SCAN's_area": {"ZBL": 11.9, "Kr–C": 12.6, "Molière": 32.2}, "nuclear_stopping": {"Fe on Ge": {"energy_in_the_laboratory_eV": 531, "eV_Å²": {"r²SCAN": 585.0, "ZBL": 654.0}}, "Ge on Fe": {"energy_in_the_laboratory_eV": 690, "eV_Å²": {"r²SCAN": 761.0, "ZBL": 851.0}}}}, {"energy_eV": 1000, "area_Å²": {"r²SCAN": 1.17, "LDA": 1.16, "PBE0": 1.17, "ωB97M-V": 1.17, "ZBL": 1.28, "Kr–C": 1.29, "Molière": 1.53}, "formulas'_errors_in_%_of_r²SCAN's_area": {"ZBL": 9.6, "Kr–C": 10.8, "Molière": 31.1}, "nuclear_stopping": {"Fe on Ge": {"energy_in_the_laboratory_eV": 1769, "eV_Å²": {"r²SCAN": 1020.0, "ZBL": 1110.0}}, "Ge on Fe": {"energy_in_the_laboratory_eV": 2301, "eV_Å²": {"r²SCAN": 1320.0, "ZBL": 1450.0}}}}, {"energy_eV": 3000, "area_Å²": {"r²SCAN": 0.594, "LDA": 0.593, "PBE0": 0.594, "ωB97M-V": 0.594, "ZBL": 0.629, "Kr–C": 0.637, "Molière": 0.722}, "formulas'_errors_in_%_of_r²SCAN's_area": {"ZBL": 5.8, "Kr–C": 7.3, "Molière": 21.4}, "nuclear_stopping": {"Fe on Ge": {"energy_in_the_laboratory_eV": 5307, "eV_Å²": {"r²SCAN": 1550.0, "ZBL": 1640.0}}, "Ge on Fe": {"energy_in_the_laboratory_eV": 6902, "eV_Å²": {"r²SCAN": 2020.0, "ZBL": 2130.0}}}}]}, "electronic_states": {"about": "In r²SCAN. The screening is the energy as a share of the bare nuclei's repulsion. The spin is the excess of electrons with one spin over those with the other, or 2S. Where S² is well over S(S + 1), the determinant mixes several spin states, and its spin needn't be the true ground state's. Other methods' spins are given where their lowest configuration's differs. A dipole is positive if the second atom's end is. The next configuration's energy is over the lowest's, and is given only where one that was run lies within 1 eV. It has to differ in its numbers of σ, π, δ or φ electrons, or of doubly filled orbitals.", "values": [{"distance_Å": 0.25, "screening": 0.182, "electrons": "24 σ, 24 π, 10 δ", "spin": 2, "S²": 2.02, "highest_filled_level_eV": -5.09, "dipole_D": -1.16, "starts_tried": 13}, {"distance_Å": 0.3, "screening": 0.142, "electrons": "25 σ, 24 π, 9 δ", "spin": 2, "S²": 2.0, "highest_filled_level_eV": -4.43, "dipole_D": -0.26, "starts_tried": 16}, {"distance_Å": 0.35, "screening": 0.114, "electrons": "26 σ, 24 π, 8 δ", "spin": 0, "S²": 0.0, "highest_filled_level_eV": -4.82, "dipole_D": 1.62, "starts_tried": 11}, {"distance_Å": 0.4, "screening": 0.0883, "electrons": "26 σ, 24 π, 8 δ", "spin": 0, "S²": 0.0, "highest_filled_level_eV": -5.71, "dipole_D": -0.44, "starts_tried": 7}, {"distance_Å": 0.45, "screening": 0.0685, "electrons": "26 σ, 24 π, 8 δ", "spin": 0, "S²": 0.0, "highest_filled_level_eV": -5.79, "dipole_D": -0.39, "starts_tried": 5}, {"distance_Å": 0.5, "screening": 0.0541, "electrons": "26 σ, 24 π, 8 δ", "spin": 0, "S²": 0.0, "highest_filled_level_eV": -5.76, "dipole_D": -0.18, "starts_tried": 6}, {"distance_Å": 0.6, "screening": 0.0357, "electrons": "26 σ, 24 π, 8 δ", "spin": 0, "S²": 0.0, "highest_filled_level_eV": -5.64, "dipole_D": 0.22, "starts_tried": 6}, {"distance_Å": 0.7, "screening": 0.0249, "electrons": "26 σ, 24 π, 8 δ", "spin": 0, "S²": 0.0, "highest_filled_level_eV": -5.07, "dipole_D": 0.76, "spin_in_other_methods": {"Hartree–Fock": 2}, "next_configuration_eV": 0.0, "starts_tried": 11}, {"distance_Å": 0.8, "screening": 0.0173, "electrons": "25 σ, 25 π, 8 δ", "spin": 2, "S²": 2.01, "highest_filled_level_eV": -4.95, "dipole_D": 0.11, "next_configuration_eV": 0.23, "starts_tried": 13}, {"distance_Å": 0.9, "screening": 0.0118, "electrons": "25 σ, 25 π, 8 δ", "spin": 2, "S²": 2.0, "highest_filled_level_eV": -4.71, "dipole_D": 0.34, "next_configuration_eV": 0.11, "starts_tried": 15}, {"distance_Å": 1.0, "screening": 0.00805, "electrons": "25 σ, 25 π, 8 δ", "spin": 2, "S²": 2.01, "highest_filled_level_eV": -4.16, "dipole_D": -0.46, "spin_in_other_methods": {"LDA": 0}, "next_configuration_eV": 0.34, "starts_tried": 20}, {"distance_Å": 1.1, "screening": 0.00543, "electrons": "26 σ, 24 π, 8 δ", "spin": 0, "S²": 0.57, "highest_filled_level_eV": -3.95, "dipole_D": -0.01, "spin_in_other_methods": {"Hartree–Fock": 4}, "next_configuration_eV": 0.23, "starts_tried": 22}, {"distance_Å": 1.2, "screening": 0.00365, "electrons": "27 σ, 24 π, 7 δ", "spin": 2, "S²": 2.05, "highest_filled_level_eV": -4.06, "dipole_D": 0.99, "spin_in_other_methods": {"LDA": 0, "PBE0": 0, "ωB97M-V": 0, "Hartree–Fock": 6}, "next_configuration_eV": 0.02, "starts_tried": 35}, {"distance_Å": 1.3, "screening": 0.00238, "electrons": "27 σ, 24 π, 7 δ", "spin": 2, "S²": 2.05, "highest_filled_level_eV": -4.24, "dipole_D": 0.43, "spin_in_other_methods": {"Hartree–Fock": 6}, "next_configuration_eV": 0.62, "starts_tried": 41}, {"distance_Å": 1.4, "screening": 0.0015, "electrons": "27 σ, 24 π, 7 δ", "spin": 2, "S²": 2.06, "highest_filled_level_eV": -4.33, "dipole_D": -0.19, "spin_in_other_methods": {"Hartree–Fock": 6}, "next_configuration_eV": 0.68, "starts_tried": 39}, {"distance_Å": 1.5, "screening": 0.000886, "electrons": "27 σ, 24 π, 7 δ", "spin": 2, "S²": 2.1, "highest_filled_level_eV": -4.07, "dipole_D": -0.77, "spin_in_other_methods": {"Hartree–Fock": 6, "MP2": 6}, "next_configuration_eV": 0.57, "starts_tried": 40}, {"distance_Å": 1.6, "screening": 0.000453, "electrons": "27 σ, 24 π, 7 δ", "spin": 2, "S²": 2.18, "highest_filled_level_eV": -3.97, "dipole_D": -1.22, "spin_in_other_methods": {"MP2": 6}, "next_configuration_eV": 0.45, "starts_tried": 38}, {"distance_Å": 1.8, "screening": -8.94e-05, "electrons": "28 σ, 24 π, 6 δ", "spin": 2, "S²": 2.64, "highest_filled_level_eV": -4.48, "dipole_D": -1.28, "spin_in_other_methods": {"MP2": 6}, "next_configuration_eV": 0.11, "starts_tried": 40}, {"distance_Å": 2.0, "screening": -0.000358, "electrons": "28 σ, 24 π, 6 δ", "spin": 2, "S²": 3.02, "highest_filled_level_eV": -4.52, "dipole_D": -1.51, "next_configuration_eV": 0.11, "starts_tried": 41}]}, "convergence_with_the_basis": [{"distance_Å": 0.4, "r²SCAN_eV": {"double_zeta": 2682.1, "triple_zeta": 2643.8, "quadruple_zeta": 2641.2}, "triple_over_quadruple_in_%": 0.1}, {"distance_Å": 0.8, "r²SCAN_eV": {"double_zeta": 262.2, "triple_zeta": 258.9, "quadruple_zeta": 258.4}, "triple_over_quadruple_in_%": 0.2}, {"distance_Å": 1.2, "r²SCAN_eV": {"double_zeta": 36.73, "triple_zeta": 36.49, "quadruple_zeta": 36.42}, "triple_over_quadruple_in_%": 0.2}, {"distance_Å": 1.6, "r²SCAN_eV": {"double_zeta": 3.449, "triple_zeta": 3.394, "quadruple_zeta": 3.375}, "triple_over_quadruple_in_%": 0.6}], "against_VASP": {"about": "How close VASP's PAW files can come. These are other runs than those above: r²SCAN without spin and with Fermi smearing of 0.3 eV, for the pair and its atoms, so that both codes treat spin and occupations alike. The values are free energies. VASP had its PBE-made files, a cubic box of 11 Å and the stated cutoff. Its error is against PySCF with all electrons, and includes those of its frozen cores, its overlapping spheres, its cutoff and its box, and that of PySCF's basis. The box's reached 3.5% in tests with Cs, at 3 eV. VASP's error is given as a percentage only where the all-electron repulsion is over 3 eV. A null is a run that didn't converge or finish, as VASP's may not where its spheres overlap far.", "values": [{"distance_Å": 0.9, "all_electrons_eV": 154.5, "VASP_eV": {"Fe and Ge at 400 eV": 55.93, "Fe_pv and Ge_d at 400 eV": 100.3, "Fe_sv_GW and Ge_sv_GW at 900 eV": 225.1}, "error_in_%": {"Fe and Ge at 400 eV": -63.8, "Fe_pv and Ge_d at 400 eV": -35.1, "Fe_sv_GW and Ge_sv_GW at 900 eV": 45.7}}, {"distance_Å": 1.0, "all_electrons_eV": 93.33, "VASP_eV": {"Fe and Ge at 400 eV": 35.82, "Fe_pv and Ge_d at 400 eV": 52.6, "Fe_sv_GW and Ge_sv_GW at 900 eV": 121.2}, "error_in_%": {"Fe and Ge at 400 eV": -61.6, "Fe_pv and Ge_d at 400 eV": -43.6, "Fe_sv_GW and Ge_sv_GW at 900 eV": 29.9}}, {"distance_Å": 1.1, "all_electrons_eV": 56.07, "VASP_eV": {"Fe and Ge at 400 eV": 23.49, "Fe_pv and Ge_d at 400 eV": 29.84, "Fe_sv_GW and Ge_sv_GW at 900 eV": 66.05}, "error_in_%": {"Fe and Ge at 400 eV": -58.1, "Fe_pv and Ge_d at 400 eV": -46.8, "Fe_sv_GW and Ge_sv_GW at 900 eV": 17.8}}, {"distance_Å": 1.2, "all_electrons_eV": 33.32, "VASP_eV": {"Fe and Ge at 400 eV": 15.61, "Fe_pv and Ge_d at 400 eV": 18.75, "Fe_sv_GW and Ge_sv_GW at 900 eV": 36.39}, "error_in_%": {"Fe and Ge at 400 eV": -53.1, "Fe_pv and Ge_d at 400 eV": -43.7, "Fe_sv_GW and Ge_sv_GW at 900 eV": 9.2}}, {"distance_Å": 1.3, "all_electrons_eV": 19.2, "VASP_eV": {"Fe and Ge at 400 eV": 10.11, "Fe_pv and Ge_d at 400 eV": 12.41, "Fe_sv_GW and Ge_sv_GW at 900 eV": 19.94}, "error_in_%": {"Fe and Ge at 400 eV": -47.4, "Fe_pv and Ge_d at 400 eV": -35.4, "Fe_sv_GW and Ge_sv_GW at 900 eV": 3.9}}, {"distance_Å": 1.4, "all_electrons_eV": 10.24, "VASP_eV": {"Fe and Ge at 400 eV": 5.923, "Fe_pv and Ge_d at 400 eV": 7.837, "Fe_sv_GW and Ge_sv_GW at 900 eV": 10.37}, "error_in_%": {"Fe and Ge at 400 eV": -42.2, "Fe_pv and Ge_d at 400 eV": -23.5, "Fe_sv_GW and Ge_sv_GW at 900 eV": 1.2}}, {"distance_Å": 1.5, "all_electrons_eV": 4.527, "VASP_eV": {"Fe and Ge at 400 eV": 2.667, "Fe_pv and Ge_d at 400 eV": 4.117, "Fe_sv_GW and Ge_sv_GW at 900 eV": 4.562}, "error_in_%": {"Fe and Ge at 400 eV": -41.1, "Fe_pv and Ge_d at 400 eV": -9.1, "Fe_sv_GW and Ge_sv_GW at 900 eV": 0.8}}, {"distance_Å": 1.6, "all_electrons_eV": 0.904, "VASP_eV": {"Fe and Ge at 400 eV": 0.19, "Fe_pv and Ge_d at 400 eV": 1.12, "Fe_sv_GW and Ge_sv_GW at 900 eV": 0.955}}, {"distance_Å": 1.8, "all_electrons_eV": -2.675, "VASP_eV": {"Fe and Ge at 400 eV": -2.773, "Fe_pv and Ge_d at 400 eV": -2.538, "Fe_sv_GW and Ge_sv_GW at 900 eV": -2.638}}, {"distance_Å": 2.0, "all_electrons_eV": -3.748, "VASP_eV": {"Fe and Ge at 400 eV": -3.777, "Fe_pv and Ge_d at 400 eV": -3.712, "Fe_sv_GW and Ge_sv_GW at 900 eV": -3.735}}, {"distance_Å": 2.2, "all_electrons_eV": -3.758, "VASP_eV": {"Fe and Ge at 400 eV": -3.766, "Fe_pv and Ge_d at 400 eV": -3.741, "Fe_sv_GW and Ge_sv_GW at 900 eV": -3.755}}]}, "notes_on_the_results": {"doubts": ["CCSD(T) isn't given at 1 Å, where its two bases seem to have ended in unlike determinants.", "At 1.1, 1.2, 1.5, 1.6 Å a coupled-cluster amplitude is over 0.25, so one determinant describes the pair poorly, and MP2 and CCSD(T) are less sure there.", "At 1.4 Å MP2 is over 1.5 eV and over 10% from CCSD(T), so its second order isn't enough there."]}, "run_times": ["a free atom's levels in PySCF, in r²SCAN and then Hartree–Fock, to choose its frozen core, 2 runs (1 atoms): 3 to 9 s each on 16 vCPUs (AMD EPYC).", "all-electron runs of a free atom in PySCF: a search of its configurations in r²SCAN, and then LDA, PBE0, ωB97M-V, Hartree–Fock, MP2 and CCSD(T), 2 runs (1 atoms): 18 to 88 s each on 16 vCPUs (AMD EPYC).", "all-electron runs of the pair at each distance in PySCF: a search of its configurations in r²SCAN, and then LDA, PBE0, ωB97M-V, Hartree–Fock, MP2 and CCSD(T) (2 atoms): 4,663 s on 32 vCPUs (Intel Xeon).", "a search of the pair's configurations, in all-electron Hartree–Fock in PySCF (2 atoms): 1,848 s on 16 vCPUs (AMD EPYC).", "all-electron runs of a free atom in PySCF, from each high-spin filling of its s and d orbitals: r²SCAN, LDA, PBE0, ωB97M-V, Hartree–Fock, MP2 and CCSD(T) (1 atoms): 106 s on 16 vCPUs (AMD EPYC).", "all-electron r²SCAN single points without spin in PySCF, of the pair and its atoms (2 atoms): 184 s on 16 vCPUs (AMD EPYC)."]}